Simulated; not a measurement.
{"formula": "Li3TlTiS4", "space_group": "P-43m", "property": "point defect", "of": {"defect": "interstitial H"}, "method": {"name": "HSE06 supercell at one k-point, with the atoms held where r²SCAN+rVV10 left them after a search in PBEsol, and corrected for its size", "program": "VASP 6.6.1, with our DFT code for the band gap and the permittivities, and pydefect 0.10.1 for the correction", "known_error": "Hydrogen's levels were 0.09 eV from measured ones on average in eight semiconductors, though in wide gaps it came out deep where a shallow state is also seen."}, "notes": ["Charges from +1 to −1 were calculated, in a supercell of 54 atoms whose images lie 10.5 Å apart. There, at one mean-value k-point, away from Γ, VASP relaxed twelve defect structures with PBEsol, and then, with r²SCAN+rVV10, the best at each charge that the defect held. A relaxation stops, often at its first step in the second functional, once it is predicted to gain under 4 meV more in the first or 8 meV in the second, and that gain is counted. One that runs out of steps may have up to 50 meV left. The size correction (after Kumagai and Oba) uses a static permittivity of 7.6.", "Only its likeliest places were calculated, so a lower one may have been missed. Only the nearest neighbours are listed, so longer bonds may be left out.", "The remaining notes are on the crystal's structure and ground state.", "The gap in r²SCAN+rVV10 is typically 20 to 30% too narrow, by our tests."], "caution": "Some of these results are doubtful; see the notes after them.", "values": {"host_band_gap_eV": 3.6, "stable_charges": [1, 0, -1], "transition_levels": [{"charges": "+1/0", "above_valence_band_eV": 2.36, "below_conduction_band_eV": 1.25}, {"charges": "0/-1", "above_valence_band_eV": 2.58, "below_conduction_band_eV": 1.02}]}, "structure": {"cell": {"a": 6.075}, "sites": [["Li", "3c", 0, 0.5, 0.5], ["Tl", "1a", 0, 0, 0], ["Ti", "1b", 0.5, 0.5, 0.5], ["S", "4e", 0.2869, 0.2869, 0.2869]], "relaxed_in": "r²SCAN+rVV10", "starting_structure": "a calculated one, made by putting other elements into a structure from the Materials Project or the Crystallography Open Database and relaxing it with the learned potential PET-OMat"}, "ground_state": {"method": "r²SCAN+rVV10", "program": "our DFT code", "energy_above_hull_meV_per_atom": 75, "magnetic_order": "none"}, "notes_on_the_results": {"notes": ["VASP then ran HSE06 on three of the defect's structures and on the perfect cell, with the atoms held. Those are the states that were stable in r²SCAN or might become so, and the hybrid hasn't tested any other charge. The valence-band top is the perfect cell's highest level, moved by r²SCAN's step from its k-point to the true top, and the gap of 3.6 eV is HSE06's by our DFT code. These values leave out spin–orbit coupling, which narrows the ground state's gap by 0.07 eV.", "As the Fermi level rises through the gap, the defect's charge goes from +1 to 0, then −1. (+1/0) lies 2.36 eV above the valence-band top and 1.25 eV below the conduction-band bottom. (0/−1) lies 2.58 eV above the valence-band top and 1.02 eV below the conduction-band bottom.", "Counting from the valence-band top, the study from r²SCAN+rVV10's energies, in the same gap, has (+1/−1) at 2.33 eV.", "At a charge of +1, it has 1 S at 1.33 Å. At a charge of 0, with one unpaired electron and 91% of the atoms' spin on one Ti, it has 1 S at 1.35 Å. At a charge of −1, it has 1 Ti at 1.95 Å and 2 Li at 2.33 Å.", "The charge 0 is stable by only 0.11 eV, which is within this method's error, so it may not be stable at all. In such a compound of Tl, HSE06's gap may be too wide as well as too narrow, and the levels' depths err with it."]}, "run_times": {"this_property": ["Our DFT code, r²SCAN single point, 2 runs (9 atoms): 7 s (256 k-points) and 8 s (54 k-points) on 4 vCPUs (AMD EPYC).", "Our DFT code, r²SCAN single point with band energies, 3 runs (9 atoms): from 8 s (54 k-points, bands at 19 k-points) to 8 s (5×5×5 k-mesh, bands at 4 k-points) on 4 vCPUs, summing to 24 s.", "Our DFT code, HSE06 single point with band energies, 2 runs (9 atoms, 54 k-points): 23 s (bands at 2 k-points) and 30 s (bands at 1 k-point) on 16 vCPUs (Intel Xeon).", "Our DFT code, r²SCAN DFPT Γ-point phonons, permittivity and Born charges with their ground state (9 atoms, 5×5×5 k-mesh, further k-points of its own for the field's response): 20 s on 16 vCPUs (Intel Xeon).", "pydefect, finite-size charge corrections, 14 runs: 2 to 3 s each on 4 vCPUs (AMD EPYC), summing to 37 s.", "Its runs, timed or not, include those on the perfect crystal, and the semilocal search for the defect's structures."]}}